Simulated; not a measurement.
{"formula": "Sr3Ru2O7", "space_group": "I4/mmm", "property": "shifts of the vibrations at Γ with pressure", "method": {"name": "harmonic modes at Γ, from force constants by displacements in r²SCAN, in cells with 2% less and more volume, with the shape and atoms relaxed, in the same magnetic order", "program": "The DFT code, with our own scripts for the modes and their slopes", "known_error": "In our only test on a metal, Sb, the slope was nearly twice the measured one, while in 14 insulators without moments, half of 62 measured slopes, all under 10 cm⁻¹ per GPa, were met within 0.4."}, "notes": ["A Grüneisen parameter is −d ln ν/d ln V, and a slope is that times the frequency over the bulk modulus, both at zero pressure and 0 K.", "In our tests, two codes' Grüneisen parameters differed by up to 0.15 for lines above 170 cm⁻¹, and mostly by up to 0.4 for those from 90 to 150, and none under 90 was compared. For a line near 90 cm⁻¹ that pressure softens fast, they were −5.9 and −4.4.", "The k-points can move a metal's low modes far: in our tests a denser mesh raised one by half in one metal, and made a large imaginary one real in another.", "Wavevectors q are in the reciprocal axes of the conventional cell.", "The remaining notes are on the crystal's structure and ground state.", "A real form can lie above another if it is made at high pressure or temperature. DFT can also misrank two forms, as r²SCAN puts rutile above anatase, and hcp Co above bcc.", "Without a U, r²SCAN can turn an insulating oxide or halide with moments into a metal.", "r²SCAN can give a metal moments that are too large, or that the real one lacks, and can choose the wrong order."], "caution": "Some of these results are doubtful; see the notes after them.", "structure": {"cell": {"a": 3.942, "c": 20.278}, "sites": [["Sr", "2a", 0, 0, 0], ["Sr", "4e", 0, 0, 0.1837], ["Ru", "4e", 0, 0, 0.4024], ["O", "2b", 0, 0, 0.5], ["O", "4e", 0, 0, 0.3043], ["O", "8g", 0, 0.5, 0.0963]], "relaxed_in": "r²SCAN", "starting_structure": "a calculated one from the Materials Project"}, "values": {"highest_mode_slope_cm-1_per_GPa": 5.2, "highest_mode_gruneisen_parameter": 1.34, "least_gruneisen_parameter_of_modes_from_50_cm-1": 0.55, "modes": [{"frequency_cm-1": 87, "symmetry": "Eg", "allowed_in": "Raman", "gruneisen_parameter": 0.7, "slope_cm-1_per_GPa": 0.4, "kinetic_energy_and_motion": "Sr 59%, Ru 27%"}, {"frequency_cm-1": 91, "symmetry": "Eu", "allowed_in": "infrared", "gruneisen_parameter": 3.1, "slope_cm-1_per_GPa": 1.8, "kinetic_energy_and_motion": "Sr 99%"}, {"frequency_cm-1": 131, "symmetry": "Eu", "allowed_in": "infrared", "gruneisen_parameter": 2.6, "slope_cm-1_per_GPa": 2.1, "kinetic_energy_and_motion": "Sr 54%, Ru 30%, O 17%"}, {"frequency_cm-1": 137, "symmetry": "Eg", "allowed_in": "Raman", "gruneisen_parameter": 2.6, "slope_cm-1_per_GPa": 2.2, "kinetic_energy_and_motion": "Ru 40%, Sr 38%, O 22%"}, {"frequency_cm-1": 140, "symmetry": "A2u", "allowed_in": "infrared", "gruneisen_parameter": 2.3, "slope_cm-1_per_GPa": 2.1, "kinetic_energy_and_motion": "Sr 86%"}, {"frequency_cm-1": 175, "symmetry": "A1g", "allowed_in": "Raman", "gruneisen_parameter": 2.52, "slope_cm-1_per_GPa": 2.8, "kinetic_energy_and_motion": "Sr 78%"}, {"frequency_cm-1": 177, "symmetry": "A2u", "allowed_in": "infrared", "gruneisen_parameter": 2.68, "slope_cm-1_per_GPa": 3.0, "kinetic_energy_and_motion": "Sr 67%, Ru 24%"}, {"frequency_cm-1": 206, "symmetry": "A1g", "allowed_in": "Raman", "gruneisen_parameter": 1.58, "slope_cm-1_per_GPa": 2.1, "kinetic_energy_and_motion": "Ru 65%, Sr 19%, O 16%"}, {"frequency_cm-1": 222, "symmetry": "Eu", "allowed_in": "infrared", "gruneisen_parameter": 0.76, "slope_cm-1_per_GPa": 1.1, "kinetic_energy_and_motion": "O 99%"}, {"frequency_cm-1": 231, "symmetry": "B2u", "allowed_in": "neither Raman nor infrared", "gruneisen_parameter": 0.86, "slope_cm-1_per_GPa": 1.3, "kinetic_energy_and_motion": "O 100%"}, {"frequency_cm-1": 240, "symmetry": "Eu", "allowed_in": "infrared", "gruneisen_parameter": 1.15, "slope_cm-1_per_GPa": 1.8, "kinetic_energy_and_motion": "O 96%"}, {"frequency_cm-1": 243, "symmetry": "Eg", "allowed_in": "Raman", "gruneisen_parameter": 1.27, "slope_cm-1_per_GPa": 2.0, "kinetic_energy_and_motion": "O 97%"}, {"frequency_cm-1": 251, "symmetry": "B1g", "allowed_in": "Raman", "gruneisen_parameter": 0.94, "slope_cm-1_per_GPa": 1.5, "kinetic_energy_and_motion": "O 100%"}, {"frequency_cm-1": 276, "symmetry": "Eg", "allowed_in": "Raman", "gruneisen_parameter": 0.65, "slope_cm-1_per_GPa": 1.1, "kinetic_energy_and_motion": "O 75%, Ru 25%"}, {"frequency_cm-1": 294, "symmetry": "A2u", "allowed_in": "infrared", "gruneisen_parameter": 0.55, "slope_cm-1_per_GPa": 1.0, "kinetic_energy_and_motion": "O 75%, Ru 24%"}, {"frequency_cm-1": 307, "symmetry": "Eu", "allowed_in": "infrared", "gruneisen_parameter": 0.76, "slope_cm-1_per_GPa": 1.5, "kinetic_energy_and_motion": "O 76%, Ru 24%"}, {"frequency_cm-1": 367, "symmetry": "A1g", "allowed_in": "Raman", "gruneisen_parameter": 0.61, "slope_cm-1_per_GPa": 1.4, "kinetic_energy_and_motion": "O 81%, Ru 17%"}, {"frequency_cm-1": 473, "symmetry": "A2u", "allowed_in": "infrared", "gruneisen_parameter": 2.5, "slope_cm-1_per_GPa": 7.5, "kinetic_energy_and_motion": "O 95%; stretches Ru–O"}, {"frequency_cm-1": 582, "symmetry": "A2u", "allowed_in": "infrared", "gruneisen_parameter": 2.48, "slope_cm-1_per_GPa": 9.2, "kinetic_energy_and_motion": "O 96%; stretches Ru–O"}, {"frequency_cm-1": 585, "symmetry": "Eg", "allowed_in": "Raman", "gruneisen_parameter": 2.66, "slope_cm-1_per_GPa": 9.9, "kinetic_energy_and_motion": "O 92%; stretches Ru–O"}, {"frequency_cm-1": 592, "symmetry": "Eu", "allowed_in": "infrared", "gruneisen_parameter": 2.6, "slope_cm-1_per_GPa": 9.8, "kinetic_energy_and_motion": "O 92%; stretches Ru–O"}, {"frequency_cm-1": 616, "symmetry": "A1g", "allowed_in": "Raman", "gruneisen_parameter": 1.34, "slope_cm-1_per_GPa": 5.2, "kinetic_energy_and_motion": "O 91%; stretches Ru–O"}], "bulk_modulus_GPa": 157, "percent_change_of_axes_for_1_percent_of_volume": {"a": 0.32, "c": 0.37}}, "ground_state": {"method": "r²SCAN", "program": "dft", "energy_above_hull_meV_per_atom": 6, "magnetic_order": "ferromagnetic", "kind_of_order_is_decided_in_this_method": false}, "notes_on_the_results": {"notes": ["If it's really a metal, free electrons largely hide the infrared lines.", "Its harmonic spectrum, by frozen waves, has a mode of 121i cm⁻¹ at q = (1/2, 1/2, 1/2), so the crystal may distort at 0 K, and all of this is for the undistorted structure. r²SCAN can invent an imaginary mode in a magnetic metal: in our test it gave a stable ferromagnet (hcp Co) a large one, in two programs.", "The remaining notes are on the crystal's structure and ground state.", "The crystal lies 6 meV per atom above another structure of this formula, one from the Materials Project in space group Ccce.", "The magnetic order is undecided, since the lowest states are too close to rank with confidence.", "The ground state leaves out spin–orbit coupling, which is strong on Ru, and can change or remove the moments, and with them the order and any gap."]}, "run_times": {"this_property": ["r²SCAN relaxation in a fixed cell, 5 runs (12 atoms, 675 k-points, spin-polarised): from 21 s (4 steps) to 32 s (3 steps) on 16 vCPUs (AMD EPYC), summing to 2.2 min.", "r²SCAN finite-difference Γ-point phonons with their ground state, 3 runs (12 atoms, 675 k-points, spin-polarised): 9.4 to 11 min each on 16 vCPUs (AMD EPYC), summing to 30 min.", "Together these used 8.6 vCPU-hours."]}}